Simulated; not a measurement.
{"formula": "NaSr3RuO6", "space_group": "R-3c", "property": "altermagnetism and spin splitting", "method": {"name": "r²SCAN", "program": "dft", "known_error": "Its classing of a given order agreed with a second analysis for all 137 antiferromagnets in our tests, and r²SCAN overstated the largest splitting by 40% in the one metal that we set against photoemission (Yang et al., arXiv:2405.12575)."}, "notes": ["A mean splitting is over a k-mesh with points where symmetry allows no splitting, which in our tests made it typically 5% too low, and can hide most of a small one.", "The remaining notes are on the crystal's structure and ground state.", "r²SCAN can choose the wrong magnetic order, or give one to a crystal that really has none."], "caution": "The crystal's structure or ground state is in some doubt; see the notes after the results.", "structure": {"cell": {"a": 9.632, "c": 11.511}, "sites": [["Na", "6a", 0, 0, 0.25], ["Sr", "18e", 0.3581, 0, 0.25], ["Ru", "6b", 0, 0, 0], ["O", "36f", 0.0229, 0.1774, 0.4005]], "relaxed_in": "r²SCAN", "starting_structure": "a measured one from the Crystallography Open Database"}, "values": {"is_altermagnet": true, "largest_spin_moment_within_a_sphere_μB": 1.58, "wave_type": "g", "mean_splitting_in_the_top_1_eV_of_filled_states_eV": 0.009, "mean_splitting_in_the_bottom_1_eV_of_empty_states_eV": 0.006, "largest_splitting_in_those_filled_states_eV": 0.099, "is_clearly_below_other_sorts_of_order": true, "best_other_order_less_best_altermagnet_meV_per_magnetic_atom": 8.5}, "ground_state": {"method": "r²SCAN", "program": "dft", "energy_above_hull_meV_per_atom": 0, "magnetic_order": "antiferromagnetic"}, "notes_on_the_results": {"notes": ["In the calculated order, spins are opposed in all of the Ru–Ru pairs at 5.76 Å and in all at 5.88 Å. The real crystal's pattern can be another.", "It is an altermagnet, of g-wave type. No translation or inversion takes one spin's atoms to the other's, but a twofold rotation does. So the two spins' bands are split, with a sign that changes across four surfaces through Γ. Of the orders that were searched, the best that isn't an altermagnet lies 8.5 meV per Ru higher. That compares the best order of each sort on the structure and k-points of the search's rougher runs, and so leaves out what each gains by relaxing. An order that alternates from cell to cell is no altermagnet. For each of the 3 distinct ways to double the cell, the one that is most like this order was also run, with no atom moved from this order's own relaxed structure. The lowest of those, which alternates across the (021) planes, lies 10 meV per Ru higher. The energy that is given for the best other order counts the lowest of the doubled cells too.", "The splittings leave out spin–orbit coupling, and are between each band and the same band of the other spin at its k-point. The largest splitting found in the top 1 eV of the filled states is 0.099 eV, between −0.98 and −0.88 eV from the valence top, at a point near k = (0.43, 0.29, 0.25). Bands are paired in order of energy, which understates a splitting where they cross. Here k is in the reciprocal axes of the conventional cell.", "The remaining notes are on the crystal's structure and ground state.", "Without a U, the gap in r²SCAN of a compound with moments on an open d shell can be several times too narrow.", "The ground state leaves out spin–orbit coupling, which is strong on Ru, and can change or remove the moments, and with them the order and any gap."]}, "run_times": {"this_property": ["r²SCAN single point, 4 runs (spin-polarised): from 10 s (22 atoms, 128 k-points) to 51 s (44 atoms, 64 k-points) on 16 vCPUs (AMD EPYC), summing to 2.2 min."]}}